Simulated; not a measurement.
{"formula": "SbS24Cl3", "space_group": "R3m", "property": "electric field gradients and quadrupole couplings", "method": {"name": "r²SCAN+rVV10", "program": "dft", "known_error": "In our tests on 74 crystals, 83 quadrupole couplings of various elements lay typically 10% from the measured ones, and within 25% four times in five, though small ones can be far off."}, "notes": ["The gradients are for atoms at rest. Vzz is the tensor's principal value of largest size. A coupling is the size of eQVzz/h, for the isotope's tabulated quadrupole moment Q (Stone, IAEA, INDC(NDS)-0833, 2021). A site's number counts its element's sites in the structure's order.", "Spin–orbit coupling is left out, which can move the gradients at and beside Sb. In our tests it moved some heavy elements' by next to nothing, and Bi's in Bi₂Se₃ by over half.", "The remaining notes are on the crystal's structure and ground state.", "In a crystal of molecules, the gap in r²SCAN+rVV10 was typically 35 to 45% narrower than by G₀W₀ in our tests."], "values": {"sites": {"Sb": {"Vzz_1e21_V_per_m2": -26.0, "asymmetry": 0.0, "isotope": "121Sb", "quadrupole_coupling_size_MHz": 342, "highest_NQR_line_MHz": 103}, "S1": {"Vzz_1e21_V_per_m2": -25.3, "asymmetry": 0.57, "isotope": "33S", "quadrupole_coupling_size_MHz": 42.5, "highest_NQR_line_MHz": 22.4}, "S2": {"Vzz_1e21_V_per_m2": -25.7, "asymmetry": 0.55, "isotope": "33S", "quadrupole_coupling_size_MHz": 43.2, "highest_NQR_line_MHz": 22.7}, "S3": {"Vzz_1e21_V_per_m2": -25.9, "asymmetry": 0.55, "isotope": "33S", "quadrupole_coupling_size_MHz": 43.5, "highest_NQR_line_MHz": 22.8}, "S4": {"Vzz_1e21_V_per_m2": -26.0, "asymmetry": 0.54, "isotope": "33S", "quadrupole_coupling_size_MHz": 43.7, "highest_NQR_line_MHz": 22.9}, "S5": {"Vzz_1e21_V_per_m2": -25.8, "asymmetry": 0.56, "isotope": "33S", "quadrupole_coupling_size_MHz": 43.2, "highest_NQR_line_MHz": 22.7}, "Cl": {"Vzz_1e21_V_per_m2": 19.7, "asymmetry": 0.02, "Vzz_axis": "towards a neighbouring Sb", "isotope": "35Cl", "quadrupole_coupling_size_MHz": 38.9, "highest_NQR_line_MHz": 19.4}}}, "structure": {"cell": {"a": 24.234, "c": 4.326}, "sites": [["Sb", "3a", 0, 0, 0.0284], ["S", "9b", 0.0889, 0.9111, 0.1224], ["S", "9b", 0.2022, 0.7978, 0.2047], ["S", "18c", 0.0346, 0.2074, 0.3597], ["S", "18c", 0.042, 0.4245, 0.8316], ["S", "18c", 0.1156, 0.3664, 0.4225], ["Cl", "9b", 0.285, 0.715, 0.4047]], "relaxed_in": "r²SCAN+rVV10", "starting_structure": "a guess, made by putting other elements into another crystal's structure, and relaxing or resizing it with learned potentials"}, "ground_state": {"method": "r²SCAN+rVV10", "program": "dft", "energy_above_hull_meV_per_atom": 5, "magnetic_order": "none"}, "notes_on_the_results": {"notes": ["Among the atoms of Cl, Vzz lies along 3 different directions.", "By Löwdin's projections, Cl's p orbital along the axis of Vzz holds 1.55 electrons, and the two across it 1.92 each on average. These counts move charge from anions to cations, so they compare only between sites with like neighbours, and to about 0.03 electron. In our tests such counts followed large changes of a gradient, but not always those of about 10%."]}, "run_times": {"this_property": ["r²SCAN+rVV10 single point with electric field gradients (28 atoms, 64 k-points): 16 s on 16 vCPUs (AMD EPYC).", "r²SCAN+rVV10 single point (28 atoms, 64 k-points): 25 s on 16 vCPUs (AMD EPYC).", "Together these used 11 vCPU-minutes."]}}